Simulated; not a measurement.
{"formula": "C15H12N6O3Zn", "space_group": "P-1", "property": "orbital make-up of the electronic states", "method": {"name": "r²SCAN+rVV10, with Löwdin's projections of the states", "program": "our DFT code", "known_error": "In our tests on 61 crystals, our DFT code and VASP agreed within 0.05 eV on a centre and 1 point on a share nine times in ten, but another choice of orbitals often changes a share by 10 to 60% of itself, and typically moves a centre by 0.1 eV, or by 0.3 for an early metal's d and 0.7 for a metal's p."}, "notes": ["Our DFT code projects the states on free atoms' orbitals, made orthogonal by Löwdin's method, and our own script averages over energy, so counts and shares are approximate.", "A shell's centre is the mean energy of the middle 80% of its filled states, over all its element's atoms, and its marks are the means around their 10% and 90% points. Its count includes its share of the bonds, so a formally empty shell has one too.", "In our tests against measurement (in arXiv:1505.05245 and arXiv:2007.11150), r²SCAN put the d states of Zn and Cd 1.6 to 3.2 eV too high.", "Energies are from the valence-band top, and states are counted down to −12 eV, or −17 for Zn 3d. A shell may have gaps between its marks, so its centre is a mean and needn't be a level. Weight in a distant band can pull a mark far out, and the centre too.", "The shares of the highest filled and the lowest empty state are means over any states that are degenerate with them. Those within 0.3 eV can differ, since a flatter band nearby can outweigh that state.", "The rest of the states lies in shells that aren't named, such as most elements' outer s, or in no orbital, as between the atoms. Most metals' empty p shells aren't projected on, so their neighbours' counts and shares take in part of that weight.", "The remaining notes are on the crystal's structure and ground state.", "The gap in r²SCAN+rVV10 is typically 20 to 30% too narrow, by our tests."], "caution": "Some of these results are doubtful; see the notes after them.", "values": {"filled_shells": {"Zn 3d": {"electrons_per_atom": 10.0, "centre_eV": -5.55, "lower_mark_eV": -7.1, "upper_mark_eV": -3.5}, "C 2p": {"electrons_per_atom": 2.6, "centre_eV": -6.1, "lower_mark_eV": -10.8, "upper_mark_eV": -2.6}, "O 2p": {"electrons_per_atom": 4.6, "centre_eV": -4.96, "lower_mark_eV": -8.5, "upper_mark_eV": -2.0}, "N 2p": {"electrons_per_atom": 3.6, "centre_eV": -4.56, "lower_mark_eV": -6.9, "upper_mark_eV": -2.2}, "H 1s": {"electrons_per_atom": 0.5, "centre_eV": -5.52, "lower_mark_eV": -8.5, "upper_mark_eV": -2.4}}, "shares_within_0.3_eV_of_the_valence_band_top_percent": {"C 2p": 57, "N 2p": 40, "the rest": 2}, "shares_within_0.3_eV_of_the_conduction_band_bottom_percent": {"C 2p": 51, "N 2p": 35, "H 1s": 1, "the rest": 12}, "shares_of_the_highest_filled_state_percent": {"C 2p": 57, "N 2p": 40, "Zn 3d": 1, "the rest": 2}, "shares_of_the_lowest_empty_state_percent": {"C 2p": 51, "N 2p": 33, "H 1s": 1, "O 2p": 1, "the rest": 14}}, "structure": {"cell": {"a": 7.541, "b": 8.86, "c": 12.232, "alpha": 86.57, "beta": 81.82, "gamma": 85.98}, "sites": [["Zn", "1a", 0, 0, 0], ["Zn", "1g", 0, 0.5, 0.5], ["C", "2i", 0.0206, 0.3777, 0.263], ["C", "2i", 0.0867, 0.1543, 0.5674], ["C", "2i", 0.1335, 0.026, 0.7401], ["C", "2i", 0.1895, 0.7111, 0.1101], ["C", "2i", 0.1602, 0.0298, 0.6247], ["C", "2i", 0.2768, 0.919, 0.5702], ["C", "2i", 0.291, 0.2364, 0.9801], ["C", "2i", 0.3445, 0.9653, 0.29], ["C", "2i", 0.3687, 0.8573, 0.4759], ["C", "2i", 0.3914, 0.418, 0.4036], ["C", "2i", 0.3921, 0.7926, 0.5789], ["C", "2i", 0.4163, 0.8558, 0.3613], ["C", "2i", 0.4274, 0.68, 0.7601], ["C", "2i", 0.4549, 0.255, 0.681], ["C", "2i", 0.4752, 0.6829, 0.645], ["O", "2i", 0.0349, 0.4994, 0.6668], ["O", "2i", 0.143, 0.172, 0.0497], ["O", "2i", 0.213, 0.8378, 0.0323], ["N", "2i", 0.0258, 0.2589, 0.5207], ["N", "2i", 0.1159, 0.0227, 0.8359], ["N", "2i", 0.2783, 0.4986, 0.4473], ["N", "2i", 0.2843, 0.0569, 0.2316], ["N", "2i", 0.3456, 0.3479, 0.7113], ["N", "2i", 0.3805, 0.6827, 0.8546], ["H", "2i", -0.0178, 0.2698, 0.3045], ["H", "2i", 0.0395, 0.6052, 0.8131], ["H", "2i", 0.0873, 0.6398, 0.0897], ["H", "2i", 0.1502, 0.4516, 0.6844], ["H", "2i", 0.1477, 0.7539, 0.1919], ["H", "2i", 0.1664, 0.3735, 0.243], ["H", "2i", 0.1877, 0.1321, 0.1185], ["H", "2i", 0.2744, 0.7954, 0.9633], ["H", "2i", 0.3165, 0.6435, 0.1101], ["H", "2i", 0.2401, 0.2936, 0.9088], ["H", "2i", 0.3501, 0.3177, 0.0256], ["H", "2i", 0.394, 0.1485, 0.9518]], "relaxed_in": "r²SCAN+rVV10", "starting_structure": "a measured one from the Crystallography Open Database"}, "ground_state": {"method": "r²SCAN+rVV10", "program": "our DFT code", "energy_above_hull_meV_per_atom": 384, "magnetic_order": "none"}, "notes_on_the_results": {"notes": ["What a shell has below the lowest energy that is counted, as in the 2s bands of N, O and F, is left out, so its count can be short. That limit may run through a band here, so the marks and centres of C 2p may depend on it.", "The remaining notes are on the crystal's structure and ground state.", "Its volume ends 5% smaller than in the measured structure from which it began. The calculation leaves out thermal and zero-point expansion."]}, "run_times": {"this_property": ["Our DFT code, r²SCAN+rVV10 single point with density of states (74 atoms, 36 k-points, 280-point k-mesh for the density of states): 4.4 min on 16 vCPUs (AMD EPYC)."]}}